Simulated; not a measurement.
{"formula": "Ba2PuO2(PO4)2", "space_group": "C2/m", "property": "magnetic ground state among collinear orders", "method": {"name": "r²SCAN", "program": "dft", "known_error": "On compounds of Ce, Yb and the actinides in our tests, it told rightly whether a magnet has a net moment or is an antiferromagnet in 29 of 41, and gave moments to 30 of 43 that have no magnetic order."}, "notes": ["The moments are spins alone, and a site's is that within a sphere whose radius is about 0.4 of its atom's shortest bond.", "A label such as O1 counts that element's sites, in the structure's order.", "The values with spin–orbit coupling rest on a further run, with no atom moved and the spins started along c. All the others leave it out. A small change in an actinide's spin doesn't show that the coupling matters little.", "A partly filled 5f shell has several states in r²SCAN, and a calculation can end in one that is up to 0.1 eV per atom above the lowest, with another gap and another ranking of the magnetic orders.", "The moments on plutonium are the spins alone, without the orbital moment, which opposes the spin and is usually as large or larger. The real moments on plutonium, and their order, may be quite different, or they may vanish.", "r²SCAN puts the filled 5f levels of plutonium too high and the empty ones too low, so the real gap may be much wider than r²SCAN's, as it was by 1.5 to 2 eV in our tests of three dioxides.", "With spin–orbit coupling a gap in r²SCAN is usually too narrow, so it needn't be nearer the real one than the gap without."], "caution": "Some of these results are doubtful; see the notes after them.", "structure": {"cell": {"a": 12.49, "b": 5.507, "c": 6.967, "beta": 102.84}, "sites": [["Ba", "4i", 0.3357, 0, 0.2929], ["Pu", "2a", 0, 0, 0], ["P", "4i", 0.352, 0, 0.7786], ["O", "4i", 0.0197, 0, 0.759], ["O", "4i", 0.2417, 0, 0.6318], ["O", "4i", 0.4479, 0, 0.6776], ["O", "8j", 0.1412, 0.2753, 0.0813]], "relaxed_in": "r²SCAN", "starting_structure": "a guess, made by putting other elements into another crystal's structure, and relaxing or resizing it with learned potentials"}, "values": {"magnetic_order": "ferromagnetic", "kind_of_order_is_decided_in_this_method": false, "net_moment_μB_per_formula_unit": 2.0, "magnetisation_T": 0.1, "site_moments_μB": {"Pu": 1.64, "O1": -0.1}, "with_spin_orbit": {"sizes_of_spin_moments_μB": {"Pu": 1.55}, "net_spin_moment_μB_per_formula_unit": 1.92}, "without_it_on_the_same_k_points": {"sizes_of_spin_moments_μB": {"Pu": 1.64}, "net_spin_moment_μB_per_formula_unit": 2.0}, "list_of_orders": [{"order": "spins opposed in none of the Pu–Pu pairs at 5.51 Å, all at 6.83 Å and all at 6.97 Å", "energy_meV_per_magnetic_atom": -0.1}, {"order": "spins opposed in all of the Pu–Pu pairs at 5.51 Å, half at 6.83 Å and all at 6.97 Å", "energy_meV_per_magnetic_atom": 0.0}, {"order": "spins opposed in none of the Pu–Pu pairs at 5.51 Å, all at 6.83 Å and none at 6.97 Å", "energy_meV_per_magnetic_atom": 0.0}, {"order": "spins opposed in none of the Pu–Pu pairs at 5.51 Å, none at 6.83 Å and all at 6.97 Å", "energy_meV_per_magnetic_atom": 0.0}, {"order": "parallel spins", "energy_meV_per_magnetic_atom": 0}]}, "ground_state": {"method": "r²SCAN", "program": "dft", "energy_above_hull_meV_per_atom": 0}, "notes_on_the_results": {"notes": ["By their coarse meshes of k-points, the list's energies can be several meV off.", "The lowest orders that were compared lie within 1 meV per magnetic atom of each other, so in this method the crystal would order only below about 10 K, if at all, unless other pairs of spins couple more strongly.", "The magnetic order is undecided, since the lowest states are too close to rank with confidence. One of them has opposed spins and no net moment, and the values are for another.", "This is the lowest state found from seven collinear starts. The list's distances and energies, per Pu, are from rougher runs with fewer k-points, on the structure relaxed from parallel spins. With the full k-points, and relaxed only where that promised a gain, the best other state lies within 0.1 meV per Pu of it. In the rougher runs, an opposed order at 0.0 meV per Pu has a gap in r²SCAN that is 0.14 eV wider than parallel spins'. The list leaves out further states, from 0.0 up."]}}